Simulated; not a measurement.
{"formula": "BiS2", "space_group": "C2/m", "property": "Seebeck coefficient against doping and temperature", "of": {"carriers": "holes"}, "method": {"name": "Boltzmann equation at a constant relaxation time, on HSE06's bands with spin–orbit coupling, as our own script fitted them to its levels and r²SCAN's", "program": "The DFT code and BoltzTraP2 26.3.1", "known_error": "In our tests on 16 doped crystals with gaps under 1 eV in r²SCAN, it missed 66 measured coefficients by 20 μV/K in the median, and nine in ten by under 70."}, "notes": ["BoltzTraP2 interpolated the bands from 436 k-points that symmetry leaves distinct, and misses further points near the edges by about 1 meV.", "Each mass is that of one parabolic band with as many holes and the same conductivity or Seebeck coefficient.", "The values without an axis are for grains of all orientations side by side. In so low a symmetry the axes are the conductivity's principal ones, which are found anew at each doping and temperature.", "While one sign of carrier conducts, the coefficient depends on how the relaxation time changes with energy, and not on its length. The second set of values has scattering in proportion to the density of states, which in doped crystals missed measurements by more, nearly always falling short, and sometimes had the wrong sign.", "The highest power factor is sought among the dopings of 10¹⁷ to 10²¹ per cm³ that give the coefficient the carriers' own sign, and leave the Fermi level within 0.5 eV of the gap.", "Doping only moves the Fermi level in the static crystal's bands, which is crude at 10²¹ per cm³. Phonon drag and polarons are left out, and whether the crystal can be so doped or so heated isn't calculated.", "The remaining notes are on the crystal's structure and ground state.", "Without spin–orbit coupling, the gap in r²SCAN+rVV10 of a compound of Pb, Bi or Po can be far wider than the real one, as it is in PbTe and Bi₂Te₃.", "With spin–orbit coupling a gap in r²SCAN+rVV10 is usually too narrow, so it needn't be nearer the real one than the gap without."], "caution": "Some of these results are doubtful; see the notes after them.", "structure": {"cell": {"a": 15.835, "b": 4.021, "c": 11.404, "beta": 127.47}, "sites": [["Bi", "4i", 0.1053, 0, 0.3844], ["Bi", "4i", 0.203, 0, 0.1047], ["S", "4i", 0.1565, 0, 0.841], ["S", "4i", 0.2866, 0, 0.6509], ["S", "4i", 0.4229, 0, 0.4653], ["S", "4i", 0.4642, 0, 0.052]], "relaxed_in": "r²SCAN+rVV10", "starting_structure": "a calculated one from the Materials Project"}, "values": {"net_doping_per_cm3": [1e+18, 1e+19, 1e+20, 1e+21], "seebeck_coefficient_microvolt_per_K": {"300 K": [514, 322, 162, 50], "600 K": [640, 443, 254, 93], "900 K": [693, 501, 306, 127]}, "seebeck_coefficient_with_scattering_by_density_of_states_microvolt_per_K": {"300 K": [415, 223, 72, 18], "600 K": [539, 342, 162, 39], "900 K": [598, 414, 223, 66]}, "seebeck_coefficient_by_axis_microvolt_per_K": {"best conducting": {"300 K": [513, 320, 162, 55], "600 K": [642, 445, 257, 100], "900 K": [701, 506, 311, 133]}, "second": {"300 K": [506, 314, 158, 47], "600 K": [635, 438, 251, 89], "900 K": [687, 498, 303, 126]}, "third": {"300 K": [560, 363, 179, 42], "600 K": [647, 449, 254, 75], "900 K": [686, 491, 294, 104]}}, "conductivity_over_relaxation_time_1e18_per_ohm_m_s": {"300 K": [0.074, 0.73, 6.6, 48], "600 K": [0.058, 0.58, 5.5, 42], "900 K": [0.047, 0.46, 4.5, 36]}, "conductivity_over_relaxation_time_by_axis_1e18_per_ohm_m_s": {"best conducting": {"300 K": [0.11, 1.0, 9.3, 69], "600 K": [0.083, 0.82, 7.8, 62], "900 K": [0.068, 0.67, 6.5, 54]}, "second": {"300 K": [0.096, 0.94, 8.1, 58], "600 K": [0.071, 0.71, 6.7, 50], "900 K": [0.056, 0.56, 5.4, 42]}, "third": {"300 K": [0.021, 0.22, 2.4, 18], "600 K": [0.021, 0.21, 2.0, 15], "900 K": [0.016, 0.16, 1.6, 12]}}, "undoped_seebeck_coefficient_microvolt_per_K": {"600 K": 129, "900 K": 132}, "undoped_seebeck_coefficient_with_scattering_by_density_of_states_microvolt_per_K": {"600 K": -482, "900 K": -260}, "undoped_seebeck_coefficient_by_axis_microvolt_per_K": {"best conducting": {"600 K": -217, "900 K": -107}, "second": {"600 K": 557, "900 K": 419}, "third": {"600 K": 550, "900 K": 332}}, "undoped_conductivity_over_relaxation_time_1e18_per_ohm_m_s": {"600 K": 4.6e-05, "900 K": 0.005}, "undoped_conductivity_over_relaxation_time_by_axis_1e18_per_ohm_m_s": {"best conducting": {"600 K": 7.6e-05, "900 K": 0.008}, "second": {"600 K": 4.9e-05, "900 K": 0.0057}, "third": {"600 K": 1.3e-05, "900 K": 0.0014}}, "undoped_carriers_of_each_sign_per_cm3": {"600 K": 430000000000000.0, "900 K": 6e+16}, "fermi_level_below_the_valence_band_top_eV": {"300 K": [-0.08, -0.02, 0.06, 0.2], "600 K": [-0.24, -0.12, 0.01, 0.19], "900 K": [-0.43, -0.25, -0.07, 0.16]}, "conductivity_mass_in_electron_masses": {"300 K": [0.38, 0.38, 0.43, 0.58], "600 K": [0.49, 0.49, 0.51, 0.67], "900 K": [0.61, 0.61, 0.63, 0.78]}, "seebeck_mass_in_electron_masses": {"300 K": [1.2, 1.2, 1.5, 1.7], "600 K": [1.6, 1.6, 1.6, 1.6], "900 K": [1.6, 1.6, 1.7, 1.6]}, "highest_power_factor_over_relaxation_time_1e10_W_per_m_K2_s": {"300 K": 21, "600 K": 47, "900 K": 64}, "doping_at_that_power_factor_per_cm3": {"300 K": 3e+20, "600 K": 4e+20, "900 K": 5e+20}, "seebeck_coefficient_at_that_power_factor_microvolt_per_K": {"300 K": 106, "600 K": 156, "900 K": 172}, "gap_of_these_bands_eV": 1.23}, "ground_state": {"method": "r²SCAN+rVV10", "program": "dft", "energy_above_hull_meV_per_atom": 11, "magnetic_order": "none"}, "notes_on_the_results": {"notes": ["The bands are r²SCAN's, corrected by a fit to HSE06's own levels at 41 k-points. Near the edges the fit misses a point that is left out of it by about 4 meV, on average.", "The bands have a gap of 1.23 eV, against a gap of 0.92 eV in r²SCAN with spin–orbit coupling.", "Within 0.3 eV of their top, the valence bands have maxima at a point near k = (1, 0.27, −0.5) (2 valleys), at Γ (one valley, 0.03 eV lower) and at a point near k = (0.97, 0.26, −0.15) (2 valleys, 0.11 eV lower). Here k is in the reciprocal axes of the conventional cell. Valleys with a barrier of under 15 meV between them count as one.", "At 900 K and light doping, the undoped crystal's own electrons and holes shrink the second set's values, which then hang on the gap.", "The undoped values hang on the gap, and the coefficient above all on the assumption that electrons and holes have the same relaxation time. At 600 and 900 K the two sets disagree even in its sign, so the bands alone don't settle it. At 600 and 900 K they hold only for a perfect crystal, since a real one's defects can outnumber so few carriers. At 600 K the coefficient can be tens of μV/K off, since the sums count no state over 18 kT from the Fermi level. At 300 K the gap is too wide for the sums to give them."]}, "run_times": {"this_property": ["r²SCAN single point, 2 runs (12 atoms): 10 s (40 k-points) and 14 s (135 k-points) on 4 vCPUs.", "r²SCAN single point with band energies, 3 runs (12 atoms, 40 k-points): from 8 s (bands at 63 k-points) to 10 s (bands at 68 k-points) on 16 vCPUs (Intel Xeon), summing to 28 s.", "r²SCAN single point with band energies (12 atoms, 40 k-points, bands at 26 k-points): 11 s on 4 vCPUs (AMD EPYC).", "r²SCAN+SOC single point with band energies, 9 runs (12 atoms, 40 k-points): from 18 s (bands at 11 k-points) to 2.6 min (bands at 88 k-points) on 16 vCPUs, summing to 12 min.", "Gaussian-process model of a hybrid's correction to the bands, 3 runs: 2 to 3 s each on 4 vCPUs (AMD EPYC), summing to 8 s.", "HSE06+SOC single point with band energies, 2 runs (12 atoms, 24 k-points, light settings): 9.5 min (bands at 18 k-points) and 16 min (bands at 12 k-points) on 16 vCPUs.", "BoltzTraP2, band interpolation and Boltzmann transport (12 atoms, 9 bands, 436 irreducible k-points): 8 s on 4 vCPUs (AMD EPYC).", "BoltzTraP2, band interpolation and search for valleys (12 atoms, 9 bands, 436 irreducible k-points): 6 s on 4 vCPUs (AMD EPYC).", "Together these used 10 vCPU-hours."]}}